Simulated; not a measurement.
{"formula": "TbTmCF2", "space_group": "P3m1", "property": "band gap", "method": {"name": "HSE06, without phonons or spin–orbit coupling", "program": "our DFT code", "known_error": "In our tests on six semiconductors with 4f electrons in the core, HSE06's gap was narrower than the measured one, mostly an edge of absorption, by 0.35 eV on average and by up to 0.6."}, "notes": ["Real 4f levels can lie within the gap, and absorb light below it.", "The remaining notes are on the crystal's structure and ground state.", "Tb and Tm are calculated as trivalent, with their 4f electrons held in the core, so those moments and levels are left out. Their PAW files are pslibrary's, regenerated with an added f projector that was set by agreement with VASP."], "structure": {"cell": {"a": 3.636, "c": 6.253}, "sites": [["Tb", "1a", 0, 0, 0], ["Tm", "1b", "1/3", "2/3", 0.4288], ["C", "1c", "2/3", "1/3", 0.2158], ["F", "1a", 0, 0, 0.5904], ["F", "1b", "1/3", "2/3", 0.815]], "relaxed_in": "r²SCAN", "starting_structure": "a calculated one from the Open Quantum Materials Database"}, "values": {"band_gap_eV": 1.95, "gap_type": "indirect", "valence_top_at": "A", "conduction_bottom_at": "M", "least_direct_gap_eV": 2.14, "least_direct_gap_at": "M"}, "ground_state": {"method": "r²SCAN", "program": "our DFT code", "energy_above_hull_meV_per_atom": 4, "band_gap_eV": 1.44, "magnetic_order_without_4f_moments": "none"}, "notes_on_the_results": {"notes": ["The remaining notes are on the crystal's structure and ground state.", "Tb's filled 4f level can really lie above the anions' bands, and narrow the gap greatly. Tb₂O₃'s measured optical gap is 3.8 eV (quoted by Gillen et al., arXiv:1208.0503), while in our test HSE06 gave 5.1 with Tb's 4f shell frozen. Tm's empty 4f level may really lie below the conduction band, and narrow the gap."]}, "run_times": {"this_property": ["Our DFT code, HSE06 single point with band energies (5 atoms, 243 k-points, bands at 4 k-points): 2.0 min on 16 vCPUs (Intel Xeon)."]}}